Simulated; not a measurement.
{"title": "On SrF₂(111), one Sr atom takes 2 PMe₃", "sort": "ligand addition", "process": "A model of a step in thermal atomic layer etching. Materials and reagents are varied systematically, so this pair needn't be a known or workable etch.", "surface": "SrF₂(111). The reacting atom is one of the top Sr atoms, chosen for its low coordination. It starts with 7 F as neighbours, of which no F is terminal.", "notation": "Each energy is that of its equation's right side less the left, so it's negative where energy is released. What isn't in square brackets is a gas. PMe₃ is trimethylphosphine.", "series": [{"series": "On fluorides and fluorinated surfaces, a metal atom takes 2 PMe₃", "what_changes": "the surface", "here": "SrF₂(111)"}, {"series": "On the (111) face of a fluorite difluoride, a metal atom takes 2 PMe₃", "what_changes": "the compound", "here": "SrF₂"}, {"series": "On SrF₂(111), one Sr atom takes 2 of a neutral base", "what_changes": "the ligand", "here": "PMe₃"}, {"series": "On SrF₂(111), one Sr atom takes one PMe₃ after another", "what_changes": "their number", "here": 2}], "method": {"slab": "The slab was cut from the crystal, at r²SCAN+rVV10's lattice, as a stoichiometric and nonpolar one whose ending the learned potential PET-MAD chose. Both its sides were relaxed in r²SCAN+rVV10 before its lowest atoms were held. For this record DFT relaxed all but the 18 held atoms of the slab's 81 (Sr₂₇F₅₄), in a periodic cell of 12.23 by 12.23 Å at 60° (1.29 nm²) that is 27.5 Å high.", "dft": "Plane-wave PAW DFT in our DFT code, with a cutoff of 570 eV (around which the plane waves fade out), the Γ point alone, Gaussian smearing of 0.02 eV and a dipole correction. Each gas is one molecule in a box, at the same cutoff. Structures were converged on r²SCAN+rVV10's own forces, to 0.03 eV/Å unless a doubt says otherwise, by our optimiser, in which a learned potential only chooses the next point. Each energy is then a single point with a search for lower electronic states, magnetic ones included. The values in HSE06-D3(BJ), rev-vdW-DF2, RPBE and ωB97M-V are such single points on r²SCAN+rVV10's structures, and not those methods' own minima or saddles. RPBE has no dispersion term, so can put a state that dispersion binds, as it does a large adsorbed molecule, far too high.", "search": "Each changed surface was searched with the potential PET-MAD-S 1.6, learned from r²SCAN without spin, with D3(BJ) added, in 144 to 480 relaxations from random starts, short hot dynamics, ligands placed anew and hops of anions. Only forms in which every ligand is whole and bonded to the reacting atom, and no other metal atom has moved by over 1.6 Å, were counted. Those counts include a deeper search, from new starts and with more moves of anions, for the surface without its Sr atom and 2 F. The vacancy was also searched without the limit on moves, which gained 0.1 eV at most. Molecules' shapes and spins were searched with the learned potential OrbMol-v2. DFT relaxed the lowest one or few of each, and its own lowest is given. A lower form may exist.", "crystal": "The bulk crystal is SrF₂ in the space group Fm-3m, relaxed in r²SCAN+rVV10, with a 6×6×6 mesh of k-points."}, "known_errors": ["This sort of step hasn't been checked against measurements on surfaces.", "A search with twice the effort and another seed led DFT to a form of one of the changed surfaces over 0.1 eV lower in 11 of 46 repeated cases (by up to 1.33 eV). Those repeats were made without any deeper search. On halides, slabs with 1.5 to 2.1 times the atoms changed 12 cases' energies by 0.076 eV on average (2.1% of their mean size), and by at most 0.22. VASP, on the same structures and where it found the same total moments, changed 26 cases' energies by 0.035 eV on average (1.3% of their mean size), and by at most 0.18. A finer k-mesh changed 24 cases' energies by 0.007 eV on average (0.2% of their mean size), and by at most 0.08.", "With two or more ligands on the atom, one search alone can miss a far lower form. ", "Molecules and crystals passed our check of the changes between like cases, against measured or tabulated enthalpies, which include the vibrations that these energies lack. r²SCAN+rVV10's mean errors, with their shares of the enthalpies' mean size, were 0.17 eV (5%) for 19 sublimations of halides, 0.10 eV (9%) for 13 gaseous dimers and adducts, 0.31 eV (33%) for 9 gas reactions that each exchange two to four F for Cl (half of it from InF₃ alone) and 0.33 eV (35%) for 4 reactions that form gaseous acetylacetonates. In the first two groups its values mostly lie above the enthalpies. On r²SCAN+rVV10's structures the four shares were 4, 8, 50 and 52% in HSE06-D3(BJ); 11, 10, 39 and 46% in rev-vdW-DF2; 43, 42, 41 and 53% in RPBE; 4, 5, 35 and 24% in ωB97M-V.", "Energies are electronic ones, extrapolated to no smearing, with no zero-point, thermal or entropy terms and no spin–orbit coupling. They hold for this slab and coverage, and the slab's size wasn't varied for this case.", "These are differences between minima. No barrier was calculated, nor any decomposition of the ligands, and each gas is the one written molecule, though some would condense or form larger ones."], "values": [{"quantity": "energy for the atom to leave as its plain halide", "definition": "[the starting surface] → [the surface without its Sr atom and 2 F] + SrF₂", "eV": {"r²SCAN+rVV10": 6.8, "HSE06-D3(BJ)": 6.65, "rev-vdW-DF2": 6.22, "RPBE": 5.05, "ωB97M-V": 6.88}, "agreement": "The 4 methods with dispersion agree on the sign, and span 0.66 eV, or 10% of r²SCAN+rVV10's value. RPBE, without dispersion, has the same sign as r²SCAN+rVV10."}, {"quantity": "energy of the whole removal from this site", "definition": "[the starting surface] + 2 PMe₃ → [the surface without its Sr atom and 2 F] + SrF₂(PMe₃)₂", "eV": {"r²SCAN+rVV10": 5.27, "HSE06-D3(BJ)": 5.12, "rev-vdW-DF2": 4.86, "RPBE": 4.08, "ωB97M-V": 5.42}, "agreement": "The 4 methods with dispersion agree on the sign, and span 0.56 eV, or 11% of r²SCAN+rVV10's value. RPBE, without dispersion, has the same sign as r²SCAN+rVV10."}, {"quantity": "energy of the whole removal from the bulk crystal", "definition": "[one Sr atom's share of the bulk crystal] + 2 PMe₃ → SrF₂(PMe₃)₂", "eV": {"r²SCAN+rVV10": 3.12, "HSE06-D3(BJ)": 3.05, "rev-vdW-DF2": 2.84, "RPBE": 2.32, "ωB97M-V": 3.18}, "agreement": "The 4 methods with dispersion agree on the sign, and span 0.34 eV, or 11% of r²SCAN+rVV10's value. RPBE, without dispersion, has the same sign as r²SCAN+rVV10."}], "notes": ["In 144 relaxations, from the site as it was prepared, the potential found no minimum for the Sr atom with 2 PMe₃ on it, or for a state on the way to it. Most often a ligand was no longer bonded to the reacting atom. So the values that need it aren't given."], "states": {"about": "All of these are r²SCAN+rVV10's, unless a key names another method. An atom's number is its place in the cell, and a bonded neighbour is any atom within about 1.3 times the sum of the covalent radii. A slab's gap and edges are those of the whole thin slab at its k-points, surface states and underside included, so they aren't the material's own. Where a molecule has no bound empty level, its LUMO is a state of its box. The dipole is the whole cell's, and is positive where its positive end is on top. Numbers differ from state to state. Positions are those of the reacting atom, its ligands and their bonded neighbours, or of the atoms around a vacancy, with the vacuum along +z.", "each": [{"state": "the starting surface", "formula": "Sr₂₇F₅₄", "bonded_neighbours_Å": {"Sr21": "F45 2.47, F70 2.49, F71 2.49, F65 2.49, F43 2.50, F63 2.50, F44 2.50"}, "bonds_that_tie_it_to_the_surface_Å": {"Sr21": [2.47, 2.49, 2.49, 2.49, 2.5, 2.5, 2.5]}, "bader_charges_e": {"Sr21": 1.72}, "gap_eV": {"r²SCAN+rVV10": 7.2, "HSE06-D3(BJ)": 8.32}, "band_edges_from_the_vacuum_eV": {"r²SCAN+rVV10": {"highest_filled": -8.15, "lowest_empty": -0.95}, "HSE06-D3(BJ)": {"highest_filled": -9.22, "lowest_empty": -0.9}}, "dipole_e_Å": 0.0, "positions_Å": "Sr21 10.19 3.53 13.45; F43 10.19 1.17 12.61; F44 12.23 4.70 12.61; F45 10.19 3.53 10.98; F63 8.15 4.70 12.61; F65 12.23 2.35 14.26; F70 10.19 5.88 14.25; F71 8.15 2.35 14.26"}, {"state": "the surface with 1 PMe₃ on its Sr atom", "formula": "Sr₂₇PC₃H₉F₅₄", "other_starts_relaxed_by_dft_lie_higher_by_eV": [0.02, 0.02, 0.02], "bonded_neighbours_Å": {"Sr21": "F70 2.51, F63 2.51, F44 2.51, F43 2.52, F45 2.53, F71 2.54, F65 2.55, P82 3.20"}, "bonds_that_tie_it_to_the_surface_Å": {"Sr21": [2.51, 2.51, 2.51, 2.52, 2.53, 2.54, 2.55]}, "ligands'_bonds_to_metal_atoms_Å": ["PMe₃: P82–Sr21 3.20"], "rise_from_its_starting_place_Å": 0.06, "bader_charges_e": {"Sr21": 1.7, "P82": 1.63, "sum over the ligands": 0.04}, "gap_eV": {"r²SCAN+rVV10": 4.88, "HSE06-D3(BJ)": 5.37}, "dipole_e_Å": 0.29}, {"state": "PMe₃", "formula": "PC₃H₉", "bader_charges_e": {"P1": 1.6}}, {"state": "the surface without its Sr atom and 2 F", "formula": "Sr₂₆F₅₂", "other_starts_relaxed_by_dft_lie_higher_by_eV": [0.28, 0.48], "bonded_neighbours_Å": {"F62": "Sr20 2.35, Sr19 2.44, Sr18 2.46", "F42": "Sr26 2.36, Sr23 2.44, Sr8 2.46", "F43": "Sr21 2.41, Sr24 2.41, Sr9 2.51", "F44": "Sr9 2.38, Sr18 2.38, Sr8 2.38", "F68": "Sr19 2.34, Sr23 2.34", "Sr20": "F62 2.35, F50 2.39, F51 2.41, F69 2.43, F52 2.46, F65 2.49", "Sr26": "F42 2.36, F50 2.38, F53 2.41, F63 2.43, F56 2.46, F65 2.48", "Sr24": "F58 2.36, F61 2.40, F43 2.41, F67 2.44, F56 2.46, F64 2.47"}, "gap_eV": {"r²SCAN+rVV10": 5.98, "HSE06-D3(BJ)": 7.01}, "dipole_e_Å": 0.24, "positions_Å": "Sr20 8.00 7.05 13.36; Sr24 8.29 14.25 13.37; Sr26 6.03 10.44 13.36; F42 4.12 11.61 12.62; F43 6.28 15.40 12.67; F44 10.20 3.54 10.73; F62 8.04 4.81 12.62; F68 7.66 2.07 14.63"}, {"state": "SrF₂(PMe₃)₂", "formula": "SrP₂C₆H₁₈F₂", "other_starts_relaxed_by_dft_lie_higher_by_eV": [0.01], "bonded_neighbours_Å": {"Sr1": "F3 2.18, F2 2.18, P17 3.17, P4 3.17"}, "bader_charges_e": {"Sr1": 1.62, "F2": -0.85, "F3": -0.85, "P4": 1.58, "P17": 1.58}, "homo_lumo_gap_eV": {"r²SCAN+rVV10": 5.27, "HSE06-D3(BJ)": 5.61}, "positions_Å": "Sr1 10.48 11.03 10.43; F2 8.53 11.10 11.40; F3 12.39 11.74 11.17; P4 12.69 8.76 10.38; C5 13.24 8.79 12.12; C6 14.11 9.56 9.56; C7 12.94 6.99 9.93; H8 13.27 9.83 12.44; H9 14.24 8.34 12.23; H10 12.54 8.24 12.75; H11 14.13 10.60 9.89; H12 15.05 9.08 9.83; H13 13.99 9.53 8.47; H14 12.23 6.37 10.47; H15 12.78 6.85 8.87; H16 13.96 6.67 10.18; P17 8.32 12.48 8.62; C18 7.73 13.77 9.78; C19 8.12 13.31 7.00; C20 6.89 11.33 8.65; H21 8.44 14.60 9.81; H22 7.68 13.31 10.77; H23 6.75 14.15 9.49; H24 7.11 13.71 6.88; H25 8.30 12.60 6.19; H26 8.84 14.12 6.91; H27 5.96 11.86 8.43; H28 6.85 10.89 9.64; H29 7.03 10.54 7.91"}, {"state": "SrF₂", "formula": "SrF₂", "bonded_neighbours_Å": {"Sr1": "F3 2.11, F2 2.11"}, "bader_charges_e": {"Sr1": 1.68, "F3": -0.84}}]}, "run_times": ["r²SCAN+rVV10 relaxation in our DFT code, with the learned potential PET-MAD choosing the steps, 11 runs (78 to 94 atoms): 25 to 91 s each on 16 vCPUs (AMD EPYC, Intel Xeon).", "r²SCAN+rVV10 single point in our DFT code, with a search for lower electronic states, 11 runs (78 to 94 atoms): 33 to 120 s each on 16 vCPUs (AMD EPYC, Intel Xeon).", "search for low forms with the learned potential PET-MAD and D3(BJ), 6 runs (78 to 94 atoms): 1,012 to 2,594 s each on 16 vCPUs (AMD EPYC, Intel Xeon).", "search for low forms with the learned potential PET-MAD and D3(BJ) (81 atoms): 1,567 s on 32 vCPUs (AMD EPYC).", "rev-vdW-DF2 single point in our DFT code, with a search for lower electronic states, 4 runs (78 to 94 atoms): 29 to 46 s each on 16 vCPUs (AMD EPYC).", "RPBE single point in our DFT code, with a search for lower electronic states, 4 runs (78 to 94 atoms): 20 to 47 s each on 16 vCPUs (AMD EPYC, AMD EPYC 9755).", "HSE06-D3(BJ) single point in our DFT code, with a search for lower electronic states, 3 runs (78 to 81 atoms): 13 to 14 s each on one H200.", "ωB97M-V single point in our DFT code, with a search for lower electronic states, 2 runs (78 to 81 atoms): 20 to 23 s each on one H200.", "HSE06-D3(BJ) single point in our DFT code, with a search for lower electronic states (94 atoms): 199 s on 16 vCPUs (AMD EPYC).", "ωB97M-V single point in our DFT code, with a search for lower electronic states (94 atoms): 1,362 s on 16 vCPUs (Intel Xeon 6975P-C).", "search for a molecule's low forms with the learned potential OrbMol-v2, 3 runs (3 to 29 atoms): 8 to 165 s each on 8 vCPUs (AMD EPYC).", "r²SCAN+rVV10 relaxation of a molecule in our DFT code, with the learned potential OrbMol-v2 choosing the steps, 4 runs (3 to 29 atoms): 23 to 306 s each on 16 vCPUs (AMD EPYC, Intel Xeon).", "r²SCAN+rVV10 single point of a molecule in our DFT code, with a search for lower electronic states, 2 runs (3 to 13 atoms): 29 to 38 s each on 8 vCPUs (AMD EPYC).", "rev-vdW-DF2 single point of a molecule in our DFT code, with a search for lower electronic states, 2 runs (3 to 13 atoms): 22 to 26 s each on 8 vCPUs (AMD EPYC).", "RPBE single point of a molecule in our DFT code, with a search for lower electronic states, 2 runs (3 to 13 atoms): 10 to 13 s each on 8 vCPUs (AMD EPYC).", "HSE06-D3(BJ) single point of a molecule in our DFT code, with a search for lower electronic states, 2 runs (3 to 13 atoms): 25 to 32 s each on 8 vCPUs (AMD EPYC).", "ωB97M-V single point of a molecule in our DFT code, with a search for lower electronic states, 2 runs (3 to 13 atoms): 75 to 83 s each on 8 vCPUs (AMD EPYC).", "ωB97M-V single point in our DFT code, with a search for lower electronic states (78 atoms): 22 s on one H100.", "r²SCAN+rVV10 single point of a molecule in our DFT code, with a search for lower electronic states, 2 runs (29 atoms): 153 to 154 s each on 16 vCPUs (Intel Xeon).", "rev-vdW-DF2 single point of a molecule in our DFT code, with a search for lower electronic states (29 atoms): 36 s on 16 vCPUs (AMD EPYC).", "RPBE single point of a molecule in our DFT code, with a search for lower electronic states (29 atoms): 27 s on 16 vCPUs (AMD EPYC).", "HSE06-D3(BJ) single point of a molecule in our DFT code, with a search for lower electronic states (29 atoms): 105 s on 16 vCPUs (AMD EPYC).", "a run of our DFT code that needed more memory (29 atoms): 156 s on 16 vCPUs (Intel Xeon 6975P-C).", "ωB97M-V single point of a molecule in our DFT code, with a search for lower electronic states (29 atoms): 648 s on 32 vCPUs (Intel Xeon).", "r²SCAN+rVV10 single point of the bulk crystal in our DFT code, with a search for lower electronic states (3 atoms): 4 s on 16 vCPUs (AMD EPYC).", "rev-vdW-DF2 single point of the bulk crystal in our DFT code, with a search for lower electronic states (3 atoms): 4 s on 16 vCPUs (AMD EPYC).", "RPBE single point of the bulk crystal in our DFT code, with a search for lower electronic states (3 atoms): 3 s on 16 vCPUs (AMD EPYC).", "HSE06-D3(BJ) single point of the bulk crystal in our DFT code, with a search for lower electronic states (3 atoms): 30 s on 16 vCPUs (AMD EPYC).", "ωB97M-V single point of the bulk crystal in our DFT code, with a search for lower electronic states (3 atoms): 18 s on one H200."]}